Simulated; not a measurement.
{"formula": "Sr3Pt4In2", "space_group": "C2/m", "property": "optical response and colour of a metal", "method": {"name": "r²SCAN", "program": "dft", "known_error": "In our tests on 21 metals, its reflectance near 633 nm missed the measured one by 4 percentage points in the median, but by 19 to 28 in copper, TiN and AuAl₂, and in an earlier test by 38 in VN."}, "notes": ["The spectrum is that of independent particles, without local fields or spin–orbit coupling. The free electrons' damping isn't calculated, but taken as 0.1 eV. The transitions between bands are smeared by 0.1 eV, and their lifetimes, which would smooth peaks and dips, are left out.", "A reflectance is a flat surface's at normal incidence, and the colour is that of its mirror reflection in daylight. They and ε are means over polarisations. The film is free-standing and has that mean ε, and the sunlight is AM1.5G. The sphere is far smaller than the wavelength, and a value for a range is a mean over photon energy.", "The lowest plasmon is taken as the first energy at which ε₁ rises through zero with an ε₂ under 2, or under 5 if that zero is sharp. The strongest peak of energy loss can lie far higher. Over 8 eV ε₁ often grazes zero, so the plasmon can be many eV wide, and another zero could have counted. Its energy hasn't been tested against measurement."], "values": {"unscreened_plasma_energy_of_free_electrons_eV": 3.91, "least_unscreened_plasma_energy_over_polarisations_eV": 2.27, "polarisation_of_plasmon_and_onset": "in the direction in which the crystal conducts best", "lowest_plasmon_eV": 10.95, "interband_onset_eV": null, "reflectance_percent": {"450 nm": 42, "550 nm": 50, "633 nm": 53, "650 nm": 54}, "permittivity_at_633_nm": {"ε1": -4.9, "ε2": 9.3}, "interband_ε2": {"0.5 eV": 80, "0.75 eV": 47, "1 eV": 30, "1.25 eV": 16, "1.5 eV": 12, "2 eV": 8.8, "3 eV": 7.4, "5 eV": 4.8}, "plasmonic_quality_−ε1/ε2_at_633_nm": 0.53, "colour_CIELAB": {"L*": 76, "a*": -1, "b*": 8, "C*": 8}, "sunlight_absorbed_by_an_opaque_piece_percent": 42, "daylight_through_a_10_nm_film_percent": 45, "width_of_hyperbolic_range_eV": 0.0, "absorption_of_a_small_sphere_in_water_um2_per_um3": {"400 to 700 nm": 25, "700 to 1350 nm": 7.0}, "mean_interband_ε2_from_800_to_2500_nm": 34}, "structure": {"cell": {"a": 10.995, "b": 4.558, "c": 9.038, "beta": 99.98}, "sites": [["Sr", "2a", 0, 0, 0], ["Sr", "4i", 0.3777, 0, 0.617], ["Pt", "4i", 0.0866, 0, 0.6292], ["Pt", "4i", 0.2688, 0, 0.9135], ["In", "4i", 0.3162, 0, 0.2232]], "relaxed_in": "r²SCAN", "starting_structure": "a calculated one from the Alexandria database"}, "ground_state": {"method": "r²SCAN", "program": "dft", "energy_above_hull_meV_per_atom": 49, "magnetic_order": "none"}, "notes_on_the_results": {"notes": ["The free electrons' plasma energy is 3.91 eV (5.2 along b, 3.7 at 29° from c and 2.3 at 19° from a). The plasmon is given for light polarised in the direction in which the crystal conducts best. That polarisation's ε₁ first rises through zero at 7.04 eV, but with an ε₂ of 2.7 that is too damped to count as a plasmon. With such a loss a zero counts only if its width is under a fifth of its energy, and this one's width is 5.44 eV. The lowest zero that is sharp, or has little loss, is the plasmon at 10.95 eV.", "For light polarised in the direction in which the crystal conducts best, the ε₂ of the transitions between bands is already over 1 at 0.3 eV, the lowest energy that is looked at, so no onset is given. A clear window, in which it stays under 1 just above the plasmon, is looked for only where the plasmon lies under 5 eV.", "At 633 nm, by axis, ε is −13 + 9.0i along b, −5.8 + 12i at 27° from c and 3.6 + 6.5i at 17° from a. Depending on the polarisation, the reflectance runs from 28 to 74%, a contrast of 46 points.", "The absorption of a small sphere of it in water has no strong, clear peak between 0.5 and 5 eV, but rises to 76 μm² per μm³ by 5 eV. The sphere's plasmon needs ε₁ near −3.5 and a small ε₂.", "From 1.35 eV to 7.04 eV, ε₁ is negative for one polarisation and positive for another, and that is the widest of several such stretches. But to count as hyperbolic it has to be larger in size than ε₂ in both, and no such range is 0.05 eV wide. Within that stretch it comes nearest at 2.20 eV, where ε is −8.5 + 7.0i along b and 5.2 + 6.6i at 14° from a."]}, "run_times": {"this_property": ["r²SCAN single point with independent-particle optics (9 atoms, 300 k-points, 164 bands, k·p interpolation between the k-points): 65 s on 16 vCPUs (AMD EPYC)."]}}